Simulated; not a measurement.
{"formula": "MnPt6In", "space_group": "P4/mmm", "property": "magnetocrystalline anisotropy and orbital moments", "method": {"name": "r²SCAN with spin–orbit coupling, in the projected form, by second variation, summed by tetrahedra", "program": "dft", "known_error": "On 20 ferromagnetic metals in our tests, given their measured structures and orders, it had the measured easy direction for 16 and the anisotropy constant within a factor of two for 10, but another order can reverse its sign. r²SCAN has no unique form for spins that can tilt. On 60 random magnets with small cells, in the DFT code but with smearing, older PAW data and coarser k-meshes, the spin–orbit part in its multicollinear form, which we trust less, differed from the projected form's by a median of 21%, and had the other sign for 6. In the projected form, second variation came within 10% of self-consistent runs for 56 of the 58 of those that had both."}, "notes": ["The anisotropy field is 2K/M, the magnetic hardness is √(K/μ₀M²), and the bound on the energy product is for a coercivity as large as that field.", "With so heavy an element, second variation can be a third off a self-consistent result.", "The anisotropy is for 0 K, and includes the dipolar energy. We haven't tested the orbital moments against measurements.", "An element's sites are numbered as they come in the structure.", "The remaining notes are on the crystal's structure and ground state.", "r²SCAN can give a metal moments that are too large, or that the real one lacks, and can choose the wrong order."], "structure": {"cell": {"a": 3.965, "c": 7.922}, "sites": [["Mn", "1a", 0, 0, 0], ["Pt", "1c", 0.5, 0.5, 0], ["Pt", "1d", 0.5, 0.5, 0.5], ["Pt", "4i", 0, 0.5, 0.2416], ["In", "1b", 0, 0, 0.5]], "relaxed_in": "r²SCAN", "starting_structure": "a calculated one from the Alexandria database"}, "values": {"anisotropy_constant_MJ_per_m3": 0.57, "anisotropy_energy_meV_per_magnetic_atom": 0.44, "easy_axis": "c", "direction_is_clear_of_the_k_point_error": true, "anisotropy_field_T": 3.2, "magnetic_hardness_parameter": 1.89, "bound_on_the_energy_product_kJ_per_m3": 39, "spin_magnetisation_T": 0.45, "orbital_moments_μB": {"spins along c": {"Mn": 0.029, "Pt1": 0.017, "Pt2": 0.0, "Pt3": 0.013, "In": 0.001}, "spins along a": {"Mn": 0.03, "Pt1": 0.007, "Pt2": 0.017, "Pt3": 0.007, "In": 0.002}}}, "ground_state": {"method": "r²SCAN", "program": "dft", "energy_above_hull_meV_per_atom": 5, "magnetic_order": "ferromagnetic"}, "notes_on_the_results": {"notes": ["Spin–orbit coupling is added to the collinear state by second variation. In r²SCAN the spin moments within atomic spheres are Mn 4.07, Pt1 0.18, Pt2 0.07, Pt3 0.14 μB.", "The easy axis is c. Spins at right angles to it, along a, cost 0.44 meV per magnetic atom more, so K = 0.57 MJ/m³, to within about 0.19 from the k-points and how they are summed.", "In meV per magnetic atom, the energy along a less that along c is made of +0.42 from spin–orbit coupling in second variation with smearing, +0.08 from removing the smearing and −0.06 from the dipolar fields between the atoms (without a sample's shape). Half the change in each element's spin–orbit energy is Mn +0.08, Pt +0.19, In +0.02. That splits what two elements cause together equally between them, and would add up to the first part if second order were exact.", "Orbital moments are means over a site's atoms, projected on orthogonalised (Löwdin) atomic orbitals, in second variation, and positive where parallel to the atom's spin.", "The dipolar part is summed over the spin density of the run without spin–orbit coupling. It leaves out each atom's field on itself, taking an atom to be all the points that lie nearest to it.", "In its projected form, r²SCAN sees the spin density only along the direction that is being tested, so a tilt of the spins away from that direction has no exchange field.", "The finest k-mesh has 11,664 points. The directions' energies are summed on it by tetrahedra, which have no smearing but converge more slowly with the k-mesh. The density, the spin and orbital moments and the elements' shares have a Gaussian smearing of 0.1 eV. The PAW data and the cutoff, of 627 eV, are the defaults of the DFT code."]}, "run_times": {"this_property": ["r²SCAN single point (8 atoms, 432 k-points, spin-polarised): 60 s on 4 vCPUs (Intel Xeon).", "NumPy and SciPy, dipolar sum over the spin density: 8 s on 4 vCPUs (Intel Xeon).", "r²SCAN single point with force-theorem magnetic anisotropy, continued from the converged state, 2 runs (8 atoms, 432 k-points, spin-polarised): 8.5 min (3,456-point k-mesh for the non-self-consistent bands) and 21 min (11,664-point k-mesh for the non-self-consistent bands) on 4 vCPUs (Intel Xeon).", "Together these used 2.0 vCPU-hours."]}}